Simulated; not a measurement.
{"material": "amorphous Sn₇₈Zn₁₇Hf₅ oxide", "family": "amorphous oxide semiconductors", "design": {"base": "Sn", "second": "Hf", "second_percent": 5, "third": "Zn", "third_percent": 17, "fourth": null, "fourth_percent": 0}, "nominal_atomic_percent": {"Hf": 1.77, "O": 64.66, "Sn": 27.56, "Zn": 6.01}, "method": "One cell of this glass, which learned potentials quenched from the melt and DFT then relaxed. One cell's values scatter about the glass's. Springs kept the hot anions from pairing. So fast a quench leaves more disorder than a real glass has, and the composition may really crystallise or unmix. VASP then calculated the cells in r²SCAN+rVV10 at one k-point, without spin. A cell counts as relaxed if no force is over 0.15 eV/Å. A learned potential proposes how the ions follow a strain or a field, and directions in which it slides are pinned. That can leave one cell's modulus a fifth too high. The moduli are Voigt's averages, an upper bound. Neighbours are counted within 1.32 times the cation's usual distance to its three nearest anions, and their means are over the cations. The mean bond length averages each kind of bond's median. The formation energy is from the elements' crystals and molecules, whose runs had their own cutoff and k-meshes, with no correction. The electrons' responses are plain r²SCAN's. The spectrum is of independent electrons on a finer mesh, with the empty bands raised by HSE06's shift. Tauc's line is fitted where α is 30,000 to 200,000 per cm, and no gap is given where it ends well below the cells' lowest transitions. The index is at 633 nm, from ε∞ in a finite field, with that spectrum's dispersion.", "check_against_measurements": {"summary": "Against measurements on dense films and bulk glasses of oxides and oxynitrides, this method's mean error, and its root-mean-square error in a change, were: density 1% low and 5% (45 cases); Young's modulus 18% low and 21% (29 cases); index 1% high and 3% (34 cases); dielectric constant κ 3% low and 37% (76 cases); Tauc gap 13% low and 23% (31 cases, and 1 with no value). Over amorphous materials of all sorts, they were 1% high and 2% for 50 bond lengths, and 1% high and 13% for 53 coordination numbers. No formation energy or thermal conductivity was compared.", "properties": {"density": {"bar": "met", "least_change_taken_as_resolved": "12%"}, "Young's modulus": {"bar": "missed, with an error in a change of 21% (23% among films), against a bar of 11% and 64% for predicting no change", "least_change_taken_as_resolved": "26%"}, "refractive index": {"bar": "missed, with an error in a change of 4.1% among films, against a bar of 3.5% and 19% for predicting no change", "least_change_taken_as_resolved": "7%"}, "dielectric constant κ": {"bar": "missed, with an error in a change of 37% (45% among films), against a bar of 15% and 90% for predicting no change", "least_change_taken_as_resolved": "57%"}, "mean bond length": {"bar": "missed, with an error in a change of 2.7% among films, against a bar of 2% and 22% for predicting no change", "least_change_taken_as_resolved": "4%"}, "mean coordination number": {"bar": "missed, with an error in a change of 13% (15% among films), against a bar of 10% and 69% for predicting no change", "least_change_taken_as_resolved": "17%"}}}, "atoms_in_the_cell": {"Hf": 2, "O": 66, "Sn": 28, "Zn": 6}, "density_g_per_cm3": 6.783, "youngs_modulus_gpa": 129.583, "mean_coordination": 5.694, "mean_bond_length_angstrom": 2.062, "formation_energy_ev_per_atom": -1.847, "bulk_modulus_gpa": 130.723, "shear_modulus_gpa": 48.541, "failures": [], "structure_from_the_learned_potential": {"cubic_cell_side_angstrom": 10.796, "positions_angstrom": {"Hf": [[1.799, 0.977, 9.855], [4.578, 0.949, 7.767]], "O": [[0.018, 7.918, 0.098], [1.422, 1.363, 3.349], [0.947, 10.282, 8.589], [3.25, 4.777, 8.907], [3.087, 7.523, 9.893], [0.711, 1.882, 0.66], [5.957, 5.03, 9.168], [6.254, 4.159, 4.098], [1.899, 0.169, 5.925], [5.611, 3.251, 1.042], [2.991, 4.874, 2.588], [5.891, 0.051, 0.424], [4.156, 8.121, 1.577], [6.466, 9.576, 2.982], [3.697, 2.425, 2.944], [6.868, 9.351, 5.721], [8.315, 1.419, 0.473], [7.339, 6.859, 4.652], [8.38, 9.913, 10.26], [8.608, 6.355, 9.751], [7.754, 8.214, 8.03], [9.422, 9.944, 2.319], [0.471, 1.854, 8.561], [7.54, 8.288, 1.168], [1.583, 8.114, 7.275], [6.512, 0.145, 8.087], [4.498, 5.494, 0.606], [10.419, 1.792, 5.469], [9.695, 7.179, 6.533], [6.262, 1.434, 2.951], [9.861, 3.936, 10.418], [1.413, 5.067, 0.411], [8.182, 3.85, 2.22], [0.685, 5.728, 4.705], [2.801, 8.11, 4.559], [4.925, 4.204, 6.606], [3.531, 10.697, 1.528], [10.057, 9.923, 5.378], [0.936, 9.605, 2.981], [1.996, 9.741, 10.694], [0.278, 4.322, 6.994], [5.182, 7.088, 6.965], [5.513, 2.423, 8.914], [3.938, 10.424, 4.093], [2.666, 5.79, 6.31], [0.456, 6.478, 8.844], [7.843, 0.684, 4.646], [4.289, 9.802, 7.117], [9.038, 4.29, 4.601], [0.305, 3.723, 2.757], [9.771, 6.238, 1.702], [7.228, 2.618, 6.112], [9.318, 1.712, 2.956], [7.458, 5.236, 6.803], [9.164, 0.212, 7.753], [2.226, 3.215, 5.298], [9.505, 7.544, 3.712], [3.229, 2.467, 0.236], [8.264, 2.723, 8.612], [2.955, 2.127, 7.927], [5.585, 8.436, 9.58], [1.764, 7.315, 2.324], [6.685, 6.035, 2.156], [3.75, 0.238, 9.472], [4.771, 1.327, 5.699], [4.621, 6.143, 4.029]], "Sn": [[0.162, 3.706, 4.896], [10.494, 0.313, 3.75], [5.9, 5.725, 5.578], [1.263, 8.41, 9.286], [2.78, 6.413, 0.832], [7.619, 8.055, 10.044], [9.645, 2.796, 1.277], [7.664, 10.365, 1.441], [4.838, 1.442, 1.524], [2.884, 9.209, 2.847], [5.975, 8.878, 7.496], [0.708, 6.355, 6.791], [1.967, 3.027, 1.898], [5.19, 4.722, 2.464], [4.125, 9.471, 10.705], [8.022, 0.843, 9.326], [5.945, 0.009, 4.453], [10.54, 8.17, 2.108], [8.446, 5.717, 3.159], [7.711, 2.696, 4.032], [2.588, 6.156, 4.205], [10.401, 5.845, 10.618], [4.612, 3.847, 10.127], [8.67, 8.38, 5.31], [2.958, 3.946, 7.091], [6.673, 3.687, 7.751], [0.206, 0.491, 7.002], [2.966, 1.393, 4.655]], "Zn": [[10.14, 3.382, 8.527], [4.478, 6.374, 8.645], [2.735, 9.164, 6.166], [8.507, 6.387, 7.825], [6.058, 7.799, 2.407], [8.019, 0.946, 6.492]]}}, "structure_relaxed_by_dft": {"cubic_cell_side_angstrom": 10.789, "positions_angstrom": {"Hf": [[1.792, 0.987, 9.861], [4.565, 0.948, 7.765]], "O": [[0.016, 7.916, 0.093], [1.426, 1.362, 3.342], [0.943, 10.278, 8.595], [3.244, 4.77, 8.91], [3.081, 7.507, 9.876], [0.71, 1.883, 0.66], [5.958, 5.029, 9.151], [6.233, 4.143, 4.1], [1.903, 0.182, 5.928], [5.616, 3.25, 1.038], [2.987, 4.868, 2.59], [5.892, 0.051, 0.416], [4.151, 8.119, 1.572], [6.458, 9.572, 2.972], [3.699, 2.429, 2.944], [6.849, 9.334, 5.708], [8.314, 1.41, 0.473], [7.341, 6.848, 4.651], [8.379, 9.899, 10.242], [8.601, 6.341, 9.741], [7.751, 8.199, 8.013], [9.426, 9.948, 2.3], [0.472, 1.854, 8.563], [7.534, 8.274, 1.162], [1.586, 8.114, 7.272], [6.5, 0.136, 8.078], [4.494, 5.49, 0.607], [10.413, 1.795, 5.472], [9.696, 7.172, 6.529], [6.256, 1.435, 2.952], [9.85, 3.929, 10.413], [1.405, 5.047, 0.413], [8.168, 3.849, 2.22], [0.682, 5.735, 4.704], [2.794, 8.105, 4.548], [4.914, 4.194, 6.597], [3.534, 10.695, 1.528], [10.058, 9.919, 5.387], [0.937, 9.602, 2.991], [2.001, 9.729, 10.692], [0.276, 4.321, 6.991], [5.175, 7.084, 6.955], [5.51, 2.413, 8.907], [3.939, 10.417, 4.091], [2.671, 5.79, 6.306], [0.46, 6.468, 8.838], [7.851, 0.664, 4.631], [4.279, 9.793, 7.121], [9.034, 4.294, 4.595], [0.31, 3.733, 2.761], [9.766, 6.236, 1.7], [7.222, 2.599, 6.104], [9.323, 1.721, 2.961], [7.447, 5.225, 6.789], [9.155, 0.204, 7.76], [2.226, 3.219, 5.295], [9.501, 7.561, 3.707], [3.226, 2.469, 0.235], [8.254, 2.723, 8.611], [2.941, 2.126, 7.938], [5.58, 8.424, 9.574], [1.755, 7.314, 2.308], [6.68, 6.026, 2.152], [3.75, 0.238, 9.473], [4.766, 1.334, 5.703], [4.616, 6.151, 4.02]], "Sn": [[0.162, 3.708, 4.894], [10.489, 0.315, 3.754], [5.89, 5.723, 5.571], [1.265, 8.404, 9.278], [2.772, 6.403, 0.821], [7.616, 8.044, 10.028], [9.629, 2.795, 1.279], [7.66, 10.35, 1.436], [4.838, 1.447, 1.52], [2.882, 9.212, 2.841], [5.967, 8.865, 7.488], [0.715, 6.355, 6.789], [1.965, 3.03, 1.896], [5.19, 4.716, 2.463], [4.133, 9.466, 10.702], [8.003, 0.841, 9.319], [5.944, 0.01, 4.45], [10.534, 8.173, 2.101], [8.441, 5.717, 3.155], [7.709, 2.694, 4.031], [2.584, 6.153, 4.2], [10.389, 5.836, 10.607], [4.624, 3.85, 10.118], [8.663, 8.376, 5.314], [2.951, 3.946, 7.094], [6.669, 3.675, 7.737], [0.203, 0.493, 7.003], [2.968, 1.401, 4.651]], "Zn": [[10.128, 3.384, 8.518], [4.466, 6.383, 8.644], [2.734, 9.163, 6.154], [8.506, 6.362, 7.813], [6.043, 7.791, 2.407], [8.019, 0.929, 6.482]]}}, "run_times": ["melt and quench on the learned potential PET-MAD-S 1.6 (with VASP's single points, to correct its pressure), 6 runs (99 to 102 atoms): 2,992 to 5,235 s each on 16 vCPUs (AMD EPYC, Intel Xeon).", "r²SCAN+rVV10 relaxation in VASP, 6 runs (99 to 102 atoms): 804 to 3,449 s each on 16 vCPUs (AMD EPYC, Intel Xeon).", "r²SCAN response to a field in VASP, 4 runs (99 to 102 atoms): 1,311 to 2,623 s each on 16 vCPUs (AMD EPYC, Intel Xeon).", "r²SCAN+rVV10 force constants in VASP, 4 runs (99 to 102 atoms): 1,676 to 2,524 s each on 16 vCPUs (AMD EPYC).", "r²SCAN+rVV10 elastic constants in VASP, 6 runs (99 to 102 atoms): 2,496 to 3,118 s each on 16 vCPUs (AMD EPYC, Intel Xeon).", "HSE06 levels in VASP, 4 runs (99 to 102 atoms): 222 to 378 s each on 16 vCPUs (AMD EPYC, Intel Xeon).", "r²SCAN optical spectrum in VASP, 4 runs (99 to 102 atoms): 1,329 to 2,035 s each on 16 vCPUs (AMD EPYC, Intel Xeon)."]}